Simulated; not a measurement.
{"formula": "KCa2AtO6", "space_group": "R3", "property": "relaxed structure and formation energy", "method": {"name": "r²SCAN", "program": "our DFT code", "known_error": "On oxides and halides in our tests, it missed measured formation enthalpies by 0.07 eV per atom and volumes by 1% on average."}, "notes": ["A learned potential took the relaxation's first steps, and DFT finished it. No distortion of lower symmetry was looked for, except any that an order of spins or orbitals brings, so the crystal may be unstable against one.", "The values with spin–orbit coupling rest on a further run, with no atom moved. All the others leave it out. In our tests on six compounds, our DFT code and VASP differed by 0.01 eV per atom on average in the coupling's effect on the formation energy.", "The hull is built from a list of measured and predicted phases of these elements, in the same method. Most of those were relaxed by a learned potential and then loosely by DFT, which in a few left the potential's cell as it was.", "A label such as Ca1 counts that element's sites, in the structure's order.", "Our list of phases has no other structure of this formula, so none was compared.", "Nearly all the compounds of At from which the hull is built are copies of like elements' compounds, so a missing competing phase is likelier than usual.", "Spin–orbit coupling, left out unless a result names it, is strong in At. In our r²SCAN tests it raised four astatides' formation energies by 0.2 eV per At atom, lowered KAtF₄'s by as much, and narrowed the astatides' gaps by up to 0.9 eV.", "Astatine has no stable isotope, so this crystal is radioactive.", "The gap in r²SCAN is typically 20 to 30% too narrow, by our tests."], "values": {"formation_energy_eV_per_atom": -1.767, "energy_above_hull_meV_per_atom": 39, "band_gap_eV": 1.76, "gap_is_direct": false, "least_direct_gap_eV": 1.87, "density_g_per_cm3": 4.48, "volume_Å3_per_atom": 15.77, "magnetic_order": "none", "formation_energy_with_spin_orbit_eV_per_atom": -1.692, "band_gap_with_spin_orbit_eV": 1.8, "least_direct_gap_with_spin_orbit_eV": 1.91, "dimensions_of_bonding": 3, "is_polar": true, "nearest_neighbours_Å": {"At–O": 2.0, "Ca–O": 2.27, "K–O": 2.54}, "neighbours": {"K": "6 O (3 at 2.54 and 3 at 2.86 Å) [KO₆ octahedron, uneven bonds, angles 78 to 107°]", "Ca1": "6 O (3 at 2.27 and 3 at 2.49 Å)", "Ca2": "6 O (3 at 2.36 and 3 at 2.47 Å)", "At": "6 O (3 at 2.00 and 3 at 2.01 Å)", "O1": "1 At at 2.01 Å, 2 Ca at 2.36 and 2.49 Å and 1 K at 2.86 Å", "O2": "1 At at 2.00 Å, 2 Ca at 2.27 and 2.47 Å and 1 K at 2.54 Å"}, "shortest_distances_of_other_pairs_Å": {"K–Ca": 3.36}, "lowest_mixture_of_other_formulas": [{"formula": "Ca3AtO6", "space_group": "R-3", "share_of_atoms": 0.667, "formation_energy_eV_per_atom": -2.19, "structure_is_by_analogy": true}, {"formula": "KAtO3", "space_group": "R3", "share_of_atoms": 0.133, "formation_energy_eV_per_atom": -0.98, "structure_is_by_analogy": true}, {"formula": "KO2", "space_group": "P2_1/c", "share_of_atoms": 0.12, "formation_energy_eV_per_atom": -0.941, "structure_is_from": "the Materials Project"}, {"formula": "K5AtO6", "space_group": "C2/m", "share_of_atoms": 0.08, "formation_energy_eV_per_atom": -1.284, "structure_is_by_analogy": true}], "energy_above_that_mixture_meV_per_atom": 39}, "structure": {"cell": {"a": 5.893, "c": 15.731}, "sites": [["K", "3a", 0, 0, 0], ["Ca", "3a", 0, 0, 0.2135], ["Ca", "3a", 0, 0, 0.7288], ["At", "3a", 0, 0, 0.526], ["O", "9b", 0.0474, 0.3726, 0.1257], ["O", "9b", 0.0912, 0.7035, 0.2731]], "relaxed_in": "r²SCAN", "before_relaxation": {"source": "a guess, made by putting other elements into another crystal's structure, with its cell estimated from like compounds, by learned potentials and a fit to DFT's volumes", "space_group": "R3", "cell": {"a": 5.914, "c": 15.784}, "sites": [["K", "3a", 0, 0, 0], ["Ca", "3a", 0, 0, 0.217], ["Ca", "3a", 0, 0, 0.7346], ["At", "3a", 0, 0, 0.533], ["O", "9b", 0.0425, 0.3675, 0.1326], ["O", "9b", 0.0994, 0.7168, 0.2825]]}}, "notes_on_the_results": {"notes": ["Through its 6 O, Ca1 shares edges with 3 At, and corners with 6 Ca (Ca–O–Ca 118 to 139°). Through its 6 O, Ca2 shares a face with 1 At, and corners with 6 Ca (Ca–O–Ca 118 to 139°) and 3 At. Through its 6 O, At shares a face with 1 Ca, edges with 3 Ca, and corners with 3 Ca. That count leaves out K.", "The formation energy is relative to bcc K, fcc Ca, solid At₂ (a calculated form, as the solid has never been made) and O₂ molecules.", "The relaxed crystal is itself among the listed phases, one built by analogy with a form of KCa₂IO₆.", "No moments survive from a start with parallel spins.", "The band gap is indirect, from the zone-boundary point k = (0, 0, 1.5) to Γ. The least direct gap lies at Γ. Here k is in the reciprocal axes of the conventional cell."]}, "run_times": {"relaxation_and_ground_state": ["The learned potential PET-MAD, first guess at the structure, which DFT may not use (10 atoms): 18 s on 4 vCPUs (AMD EPYC).", "Our DFT code, r²SCAN single point, 3 runs (10 atoms): from 6 s (50 k-points) to 24 s (4×4×4 k-mesh, spin-polarised) on 4 vCPUs, summing to 43 s.", "Our DFT code, r²SCAN relaxation (10 atoms, 4×4×4 k-mesh, 11 steps): 49 s on 4 vCPUs (AMD EPYC).", "Our DFT code, r²SCAN single point with band energies, 2 runs (10 atoms, 4×4×4 k-mesh): 7 s (bands at 13 k-points) and 13 s (bands at 81 k-points) on 4 vCPUs (AMD EPYC).", "Our DFT code, r²SCAN+SOC single point with band energies (10 atoms, 50 k-points, bands at 10 k-points): 12 s on 16 vCPUs (Intel Xeon).", "Together these used 12 vCPU-minutes."]}}